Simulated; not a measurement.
{"formula": "CsRb2Tl3Cl6", "space_group": "C2/m", "property": "electric field gradients and quadrupole couplings", "method": {"name": "r²SCAN+rVV10", "program": "dft", "known_error": "In our tests on 74 crystals, 83 quadrupole couplings of various elements lay typically 10% from the measured ones, and within 25% four times in five, though small ones can be far off."}, "notes": ["The gradients are for atoms at rest. Vzz is the tensor's principal value of largest size. A coupling is the size of eQVzz/h, for the isotope's tabulated quadrupole moment Q (Stone, IAEA, INDC(NDS)-0833, 2021). A site's number counts its element's sites in the structure's order.", "Spin–orbit coupling is left out, which can move the gradients at and beside Tl. In our tests it moved some heavy elements' by next to nothing, and Bi's in Bi₂Se₃ by over half.", "We haven't compared a gradient at Tl1 and Tl2 with measurement, so the known error doesn't cover it.", "The remaining notes are on the crystal's structure and ground state.", "Without spin–orbit coupling, the gap in r²SCAN+rVV10 of a halide of Tl or Pb is typically about 10% too narrow.", "With spin–orbit coupling a gap in r²SCAN+rVV10 is usually too narrow, so it needn't be nearer the real one than the gap without."], "values": {"sites": {"Cs": {"Vzz_1e21_V_per_m2": -2.97, "asymmetry": 0.09, "isotope": "133Cs", "quadrupole_coupling_size_MHz": 0.247, "highest_NQR_line_MHz": 0.053}, "Rb": {"Vzz_1e21_V_per_m2": -1.27, "asymmetry": 0.15, "isotope": "87Rb", "quadrupole_coupling_size_MHz": 4.1, "highest_NQR_line_MHz": 2.06}, "Tl1": {"Vzz_1e21_V_per_m2": 4.01, "asymmetry": 0.79}, "Tl2": {"Vzz_1e21_V_per_m2": -2.72, "asymmetry": 0.36}, "Cl1": {"Vzz_1e21_V_per_m2": -0.47, "asymmetry": 0.16, "Vzz_axis": "along its bonds to Rb and Tl", "isotope": "35Cl", "quadrupole_coupling_size_MHz": 0.924, "highest_NQR_line_MHz": 0.464}, "Cl2": {"Vzz_1e21_V_per_m2": 0.4, "asymmetry": 0.56, "Vzz_axis": "along its bonds to Cs and Tl", "isotope": "35Cl", "quadrupole_coupling_size_MHz": 0.791, "highest_NQR_line_MHz": 0.416}, "Cl3": {"Vzz_1e21_V_per_m2": -0.2, "asymmetry": 0.19, "Vzz_axis": "along c", "isotope": "35Cl", "quadrupole_coupling_size_MHz": 0.398, "highest_NQR_line_MHz": 0.2}}}, "structure": {"cell": {"a": 19.996, "b": 4.617, "c": 9.203, "beta": 102.21}, "sites": [["Cs", "2a", 0, 0, 0], ["Rb", "4i", 0.3321, 0, 0.6587], ["Tl", "2c", 0, 0, 0.5], ["Tl", "4i", 0.3339, 0, 0.1638], ["Cl", "4i", 0.1663, 0, 0.5935], ["Cl", "4i", 0.1749, 0, 0.0924], ["Cl", "4i", 0.4977, 0, 0.7331]], "relaxed_in": "r²SCAN+rVV10", "starting_structure": "a calculated one from the Alexandria database"}, "ground_state": {"method": "r²SCAN+rVV10", "program": "dft", "energy_above_hull_meV_per_atom": 34, "magnetic_order": "none"}, "notes_on_the_results": {"notes": ["By Löwdin's projections, Cl1's p orbital along the axis of Vzz holds 1.88 electrons, and the two across it 1.87 each on average; Cl2's p orbital along the axis of Vzz holds 1.82 electrons, and the two across it 1.87 each on average; Cl3's p orbital along the axis of Vzz holds 1.82 electrons, and the two across it 1.84 each on average. These counts move charge from anions to cations, so they compare only between sites with like neighbours, and to about 0.03 electron. In our tests an imbalance of under 0.2 electron followed the gradient poorly."]}, "run_times": {"this_property": ["r²SCAN+rVV10 single point with electric field gradients (12 atoms, 96 k-points): 10 s on 16 vCPUs (Intel Xeon).", "r²SCAN+rVV10 single point (12 atoms, 96 k-points): 20 s on 16 vCPUs (Intel Xeon).", "Together these used 8.0 vCPU-minutes."]}}